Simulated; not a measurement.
{"formula": "Ba2LaBiO6", "space_group": "C2/m", "property": "point defect", "of": {"defect": "Sn on Bi's site"}, "method": {"name": "r²SCAN supercell at one k-point, searched from several starting structures in PBEsol, corrected for its size, and set against HSE06's band edges", "program": "VASP 6.6.1, with our DFT code for the band edges and the permittivity, and pydefect 0.10.1 for the correction", "known_error": "Twenty-four acceptors' levels were 0.26 eV from measured ones on average, and mostly too deep, and localised holes were up to 0.8 eV too deep; formation energies were 0.5 eV off for Schottky and Frenkel pairs, nearly all in halides, and a like calculation of neutral oxygen vacancies was 0.8 eV off."}, "notes": ["Charges from +3 to −1 were calculated, in a supercell of 60 atoms whose images lie 10.7 Å apart. There, at one mean-value k-point, away from Γ, VASP relaxed 13 defect structures with PBEsol, and then, with r²SCAN, the best at each charge that the defect held. A relaxation stops, often at its first step in the second functional, once it is predicted to gain under 4 meV more in the first or 8 meV in the second, and that gain is counted. One that runs out of steps may have up to 50 meV left. The size correction (after Kumagai and Oba) uses a static permittivity of 19 to 29 by axis.", "The remaining notes are on the crystal's structure and ground state.", "The gap in r²SCAN is typically 20 to 30% too narrow, by our tests."], "caution": "Some of these results are doubtful; see the notes after them.", "structure": {"cell": {"a": 10.715, "b": 6.205, "c": 6.27, "beta": 125.11}, "sites": [["Ba", "4i", 0.2475, 0, 0.739], ["La", "2a", 0, 0, 0], ["Bi", "2d", 0, 0.5, 0.5], ["O", "4i", 0.266, 0, 0.1887], ["O", "8j", 0.043, 0.2613, 0.3099]], "relaxed_in": "r²SCAN", "starting_structure": "a calculated one from the Materials Project"}, "values": {"host_band_gap_eV": 3.5, "stable_charges": [1, 0, -1], "transition_levels": [{"charges": "+1/0", "above_valence_band_eV": null, "below_conduction_band_eV": null}, {"charges": "0/-1", "above_valence_band_eV": 1.12, "below_conduction_band_eV": 2.38, "kind": "hole localised at the defect"}], "formation_energy_with_fermi_level_at_valence_band_top_eV": {"+1": 0.43, "0": 1.33, "-1": 2.45}, "formation_energy_with_fermi_level_in_mid_gap_eV": 0.7, "growth_for_these_energies": {"favours_the_defect": "most", "chemical_potentials_from_elements_at_0_K_eV": {"Sn": -4.2, "Bi": -2.15}, "in_equilibrium_with": ["O₂ gas at 1000 K and 1 bar", "solid La₂O₃ from the Materials Project", "solid Ba₂SnO₄ from the Materials Project"]}, "unpaired_electrons": {"+1": 0, "0": 1, "-1": 0}, "capture_of_a_carrier": {"charge_before": 0, "captures": "electron", "zero_phonon_line_eV": 2.38, "relaxation_energy_eV": 1.13, "mean_phonon_energy_meV": 46, "huang_rhys_factor": 24.3, "classical_barrier_to_nonradiative_capture_eV": 0.35, "emission_peak_if_radiative_eV": 1.25, "emission_width_at_300_K_eV": 0.64}}, "ground_state": {"method": "r²SCAN", "program": "our DFT code", "energy_above_hull_meV_per_atom": 0, "magnetic_order": "none"}, "notes_on_the_results": {"notes": ["Aligned by the mean electrostatic potential, HSE06's valence-band top lies 0.64 eV below r²SCAN's, and its conduction-band bottom 0.26 eV above r²SCAN's, whose gap is 2.59 eV with the supercell's settings. These values leave out spin–orbit coupling, which narrows the ground state's gap by 0.03 eV. Unless it is said below, a deep level stays put while those edges move, so its depth changes by that edge's shift.", "The level (+1/0) isn't settled, since if the localised hole comes out too deep, it comes out too near the valence band. The crossing (+1/−1) doesn't depend on that, and lies 1.01 eV above the valence-band top. At the level (0/−1) the hole is localised on a pair of O that were 2.96 Å apart. Its energy is taken from the orbital that it empties, in the distorted cell with that orbital filled, since r²SCAN would spread it out, and moves with the valence-band top from r²SCAN to HSE06.", "At a charge of −1, it has 6 O at 2.09 Å, where Bi had 6 O at 2.11 Å. At a charge of +1, it has 6 O at 2.00 to 2.25 Å, where Bi had 6 O at 2.11 Å, and 2 O atoms have moved 0.9 Å off their sites. At a charge of 0 the defect has the localised hole. It is shared by two O, which close from 2.96 to 2.52 Å and hold 48% and 36% of its orbital.", "At a charge of 0 the defect can capture an electron from the conduction-band bottom, which frees 2.38 eV. The atoms then move, by 3.7 amu^½ Å in mass-weighted distance, and give 1.13 eV to phonons, so the emission peaks at 1.25 eV. Of that relaxation, 0.32 eV is the correction for the cell's size, mostly for the ions' polarisation beyond it. The motion and its forces are only those within the cell. By the forces that set off that motion, the phonons' mean energy is 46 meV, and so the Huang–Rhys factor is 24. That makes the band 0.54 eV wide at half its height in the cold, and 0.64 eV at 300 K. The two states' parabolas cross 0.35 eV up, which is the classical barrier to capture without light. Any error in HSE06's gap passes into these energies. Stiff modes rule the phonons' mean energy, so the Huang–Rhys factor is a lower bound. The electron is taken from its band's edge, though by this method it first traps itself in this crystal, by 0.39 eV, which would lower the zero-phonon line by as much. In our tests in GaN, this method's emission peaks were 0.15 to 0.9 eV too low.", "By this method a hole also traps itself in the perfect crystal, by 0.56 eV, so no more than the rest of its depth binds it to the defect.", "These numbers aren't settled, and are only for information. Counted from the valence-band top, the runs put the level (+1/0) at 0.90 eV.", "O₂ is taken as no richer than at 1000 K and 1 bar, and all else is at 0 K. With the Fermi level less than 1.05 eV below the conduction-band bottom its energy is below zero, so it would form until it had pushed the Fermi level back.", "The charge 0 is stable by only 0.11 eV, which is within this method's error, so it may not be stable at all. This Sn has no valence electron left to give once the defect's charge is −1, so at +1 the further holes are on the host's atoms, some of which may have formed a new bond. Only the nearest neighbours are listed, so longer bonds may be left out. In such a compound of Bi, HSE06's gap may be too wide as well as too narrow, and the levels' depths err with it. The edges' error also passes into the formation energies of charged states, and of those with a shallow or localised carrier."]}, "run_times": {"this_property": ["Our DFT code, r²SCAN single point (10 atoms, 60 k-points): 8 s on 4 vCPUs (AMD EPYC).", "Our DFT code, HSE06 single point with band energies (10 atoms, 60 k-points, bands at 6 k-points): 86 s on 16 vCPUs (AMD EPYC).", "Our DFT code, r²SCAN single point with band energies (10 atoms, 5×5×5 k-mesh, bands at 4 k-points): 12 s on 4 vCPUs (AMD EPYC).", "Our DFT code, r²SCAN DFPT Γ-point phonons, permittivity and Born charges with their ground state (10 atoms, 96 k-points, further k-points of its own for the field's response): 30 s on 16 vCPUs (AMD EPYC).", "pydefect, finite-size charge corrections, 18 runs: 2 to 3 s each on 4 vCPUs, summing to 41 s.", "Its runs, timed or not, include those on the perfect crystal, and any on an element, but not those behind its hull of competing phases."]}}